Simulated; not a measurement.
{"formula": "NdVO4", "space_group": "I4_1/amd", "property": "the optical frequencies, with the atoms that move in each", "method": {"name": "lattice dynamics at Γ, starting from the crystal as relaxed in optB88-vdW", "program": "VASP 6.6.1", "run_in": "optB88-vdW", "as_run": ["VASP calculated the vibrations at Γ from displacements in optB88-vdW, for the relaxed crystal."], "in_general": "The harmonic frequencies at the zone centre of the primitive cell are calculated in the ground state's own method and magnetic order, for a metal or an insulator. They leave out the longitudinal shift, anharmonicity and the rest of the zone, so they can't show that a crystal is stable. Against 15 or more crystals' measurements, r²SCAN's and HSE06's highest frequency was typically 2 or 3% off, more if soft. Our DFT code gives the force constants, or VASP the forces on displaced atoms, from which our own scripts take them. The scripts impose the crystal's symmetry and the acoustic sum rule, and find the modes.", "caveats": ["Our PAW files hold the 4f electrons of Nd in the core, as those of a trivalent ion, so its 4f moments and levels are left out unless a method treats that shell by name."]}, "notes": ["VASP calculated the vibrations at Γ from displacements in optB88-vdW, for the relaxed crystal."], "values": {"lowest_optical_vibration_at_Γ_in_cm⁻¹": 72, "highest_vibration_at_Γ_without_the_longitudinal_shift_in_cm⁻¹": 872}, "structure": {"origin_choice": 2, "cell": {"a": 7.376, "c": 6.464}, "sites": [["Nd", "4a", 0, 0.75, 0.125], ["V", "4b", 0, 0.25, 0.375], ["O", "16h", 0, 0.0698, 0.2058]], "relaxed_in": "optB88-vdW", "starting_structure": "a measured one from the Crystallography Open Database"}, "notes_on_the_results": {"notes": ["Optical vibrations at Γ in cm⁻¹, each with the element that has the largest share of its kinetic energy: 72 (100% O), 113 (×2, 55% Nd), 126 (87% Nd), 152 (×2, 58% O), 154 (100% O), 166 (×2, 40% O), 221 (45% O), 242 (×2, 61% O), 242 (50% O), 256 (100% O), 262 (×2, 91% O), 296 (×2, 77% O), 325 (100% O), 368 (×2, 89% O), 376 (100% O), 438 (68% O), 441 (100% O), 464 (77% O), 769 (×2, 68% O), 795 (62% O), 801 (67% O), 807 (×2, 69% O), 860 (100% O), 872 (100% O). In a polar crystal these are the transverse frequencies.", "Each element's frequency in cm⁻¹, if one of its atoms moved in every primitive cell, all in step, with the other atoms held, as a root mean square over sites and directions: Nd 145, V 499 and O 480. The root mean square of all the frequencies at Γ, with the three acoustic ones as zero, is 446 cm⁻¹."]}, "run_times": {"this_calculation": ["VASP, optB88-vdW forces in one displaced cell for Γ phonons, 8 runs (12 atoms, 5×5×5 k-mesh): 2.3 to 5.5 min each on 16 vCPUs (AMD EPYC), summing to 30 min."]}}